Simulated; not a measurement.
{"material": "amorphous SiO₂/largely crystalline HfO₂ with an oxide layer of 75% V and 25% Dy", "family": "dipole layers between amorphous silica and largely crystalline hafnia", "design": {"dopant": "V", "codopant": "Dy", "share": 25}, "added_cations_1e14_per_cm2": {"Dy": 1.81, "V": 5.44}, "method": "Learned potentials made this structure. NEP89 quenched the two films, and PET-MAD relaxed them, and then, with every mass set to 25 u, melted the middle of the stack at 5000 K, held it at 3200 K for 4.5 ps, cooled it to 1400 K in 9 ps and then to 100 K, and relaxed it. r²SCAN in our DFT code at 500 eV (PAW, Γ point, dipole correction) then relaxed it for up to 12 steps, towards 0.12 eV/Å. Atoms tagged 0 stayed where the potentials put them, and those tagged 2 moved as one body. The undoped stacks' and crystalline oxides' values were calculated beforehand in our DFT code, with the same PAW files. A threshold shift is the vacuum step of a blank, which is the same stack with a layer of HfO₂, less this stack's. The learned potential is poor for open 4f shells, so it melted Y in place of Dy, and only the DFT relaxation tells the two apart. There Dy is trivalent, with its 4f electrons held in the core, so their levels are left out of the gap.", "check_against_measurements": "This method missed its check: for six elements, differences between mean shifts were 0.32 V off, where 0.25 was allowed and predicting no change gives 0.44. That supports a large change's direction, and not its size. The other quantities are unchecked. Measured with Dy alone, in other stacks: about −0.25 V from a 1 nm cap, of which an unknown share reached the interface (Van Elshocht et al., Journal of Vacuum Science and Technology B 27, 209, 2009). No measured shift was compared for V.", "limits": "There is no silicon channel, gate metal or fixed charge, and the layer was put at the interface by hand. The potentials have no explicit long-range electrostatics. PET-MAD's energies favour large dipoles more than r²SCAN's do, so it probably exaggerates differences between layers. The slab's free faces can set its gap. The melt's height is fixed by an assumed volume for each oxide, which the added thickness mostly repeats.", "note": "This is one small glass. Its step scatters from glass to glass by 0.6 to 1.2 V, depending on the layer, so only the mean of many is a prediction. A state's shares are as our DFT code divides it among the atoms, and another division would give other shares.", "caution": "Some of these results are doubtful; see the notes after them.", "zero_of_the_shifts": "The blank only adds HfO₂ to HfO₂, which should shift nothing, yet its vacuum step lies 0.26 ± 0.05 V from that of the stack with no layer, for an unknown cause. So the zero of these shifts is unsure by about that much, and those from the blank were mostly more negative than the measured ones. This layer's mean shift is negative from the blank and positive from the stack with no layer, so the calculation doesn't show which way it moves a threshold.", "threshold_shift_of_all_cells_V": {"mean": -0.246, "standard_error": 0.07, "cells": 124, "mean_from_the_stack_with_no_layer": 0.017}, "r2SCAN": {"vacuum_step_hafnia_less_silica_eV": -1.328, "slab_gap_eV": 1.919, "highest_filled_state_shares": {"Si": 0.03, "O": 0.95, "Hf": 0.0, "Dy": 0.01, "V": 0.0}, "lowest_empty_state_shares": {"Si": 0.0, "O": 0.24, "Hf": 0.01, "Dy": 0.0, "V": 0.75}, "threshold_shift_V": -0.212, "largest_force_left_eV_per_angstrom": 0.103, "dopants": {"Dy": {"effective_coordination_number": 5.07, "oxygen_bond_angstrom": 2.24, "share_of_its_oxygens_on_Si": 0.18, "share_of_its_oxygens_on_Hf": 0.64}, "V": {"effective_coordination_number": 3.73, "oxygen_bond_angstrom": 1.702, "share_of_its_oxygens_on_Si": 0.24, "share_of_its_oxygens_on_Hf": 0.38}}, "Si_O_Si_bridges": 44, "oxygens_on_one_Si": 8, "O_O_bonds": 0}, "structure_from_the_learned_potentials": {"cell_angstrom": [10.5, 10.5, 30.0], "elements": "Si O Si O O O O Si Si Si O Si Si O O O O O Si O O O Si Si O O Si O O Si Si O Si O O O O O Si O O Si O O O O O Si Si O O O O Si Si O O O O O O Si Si O O O O Si O Si O O O Hf Hf O Hf Hf O Hf Hf O O O O O O O O O Hf Hf Hf O O O O O O O Hf Hf Hf Hf O O O O Hf O O O Hf O O Hf O O O O O Hf O O O O O Hf O O O O Hf O Hf Hf Hf Hf O O O O O Hf Dy O O O O O V O O V Dy V O O V V O O O O O O O O O V", "tags": "11111001000011011001110101010110000100111000010100101100000111001011101122211121121121111122211112121112121211111212221211212212111211111211122111111111111111111111111111", "positions_angstrom": [[6.395, 6.797, 9.675], [10.356, 1.092, 12.807], [2.151, 4.995, 11.571], [4.965, 2.855, 12.657], [7.129, 0.337, 9.717], [4.228, 0.771, 6.024], [3.615, 0.023, 8.379], [10.074, 6.199, 10.141], [8.544, 1.323, 6.14], [1.654, 8.799, 6.644], [7.317, 7.693, 6.121], [6.32, 3.353, 6.176], [7.585, 4.504, 11.077], [7.103, 3.3, 10.07], [10.498, 6.438, 8.565], [6.493, 5.712, 10.866], [8.936, 5.088, 10.353], [3.289, 8.769, 6.475], [4.272, 9.977, 6.994], [6.99, 8.098, 10.422], [8.044, 1.609, 11.827], [9.507, 7.587, 10.828], [1.027, 1.058, 5.855], [5.754, 3.033, 9.22], [3.034, 5.487, 8.041], [4.757, 2.062, 10.102], [7.544, 6.204, 6.764], [9.435, 1.616, 15.477], [8.376, 9.32, 8.004], [4.574, 1.65, 11.696], [7.116, 0.368, 11.338], [3.107, 3.1, 7.15], [0.102, 6.146, 6.986], [7.594, 2.522, 5.591], [7.888, 10.376, 5.724], [5.647, 9.729, 19.463], [9.104, 5.886, 6.457], [1.35, 9.315, 8.186], [1.296, 2.644, 10.217], [9.634, 0.273, 10.128], [0.839, 5.735, 11.017], [2.081, 4.222, 7.685], [1.308, 1.248, 7.461], [0.946, 4.78, 6.678], [2.177, 1.953, 5.077], [2.196, 3.384, 11.333], [8.712, 1.345, 7.784], [8.16, 8.107, 11.549], [7.343, 9.203, 6.724], [6.665, 4.953, 6.184], [8.048, 9.676, 12.009], [1.139, 9.95, 5.597], [5.643, 0.405, 11.917], [4.016, 5.664, 9.299], [8.544, 0.18, 8.908], [5.803, 9.532, 7.116], [6.145, 2.661, 7.654], [0.892, 7.412, 6.336], [7.179, 6.339, 8.343], [7.631, 4.214, 12.641], [1.311, 3.63, 8.955], [9.592, 1.362, 11.413], [2.012, 0.276, 8.572], [4.918, 3.121, 5.339], [3.375, 5.655, 10.771], [10.025, 1.533, 5.495], [1.785, 1.116, 9.931], [10.323, 0.774, 14.413], [4.999, 4.431, 9.076], [3.613, 2.255, 5.85], [4.861, 7.042, 9.218], [8.008, 7.563, 13.097], [2.099, 9.632, 23.074], [9.105, 7.96, 24.204], [0.366, 5.524, 22.596], [0.398, 6.317, 20.648], [9.06, 2.637, 21.74], [9.105, 1.966, 17.472], [9.114, 4.534, 23.101], [3.775, 5.191, 18.826], [5.667, 8.004, 20.618], [7.356, 6.715, 24.332], [7.175, 6.052, 16.897], [7.397, 1.034, 21.738], [5.603, 1.568, 23.778], [2.068, 4.241, 19.118], [7.456, 8.867, 20.973], [5.946, 2.15, 15.895], [2.247, 6.9, 18.61], [9.094, 1.592, 19.808], [3.846, 0.232, 23.611], [7.347, 0.232, 23.623], [5.602, 7.968, 24.198], [5.62, 1.789, 19.943], [3.84, 3.608, 21.514], [2.16, 1.649, 19.867], [0.376, 8.845, 20.87], [3.858, 9.154, 24.914], [10.422, 3.519, 17.746], [9.106, 1.564, 23.794], [0.391, 0.204, 19.771], [7.462, 5.178, 18.923], [3.86, 0.234, 19.777], [3.866, 5.527, 22.594], [7.607, 3.456, 17.78], [2.104, 1.568, 23.776], [9.787, 5.722, 15.964], [2.094, 7.061, 22.397], [5.731, 2.601, 18.043], [3.844, 1.04, 21.745], [7.242, 0.843, 17.814], [3.851, 8.889, 20.927], [2.132, 2.55, 21.878], [5.616, 4.541, 23.091], [2.246, 5.174, 13.164], [0.345, 0.23, 23.621], [5.596, 7.06, 22.392], [3.855, 6.713, 24.335], [4.268, 6.306, 17.115], [0.351, 9.15, 24.923], [4.315, 0.856, 17.749], [7.441, 0.174, 19.821], [7.345, 9.153, 24.923], [2.149, 9.655, 19.303], [2.115, 4.538, 23.093], [0.356, 6.709, 24.341], [7.281, 3.55, 21.704], [7.37, 5.524, 22.594], [0.441, 3.67, 21.301], [8.339, 8.072, 15.802], [3.856, 6.266, 20.612], [5.604, 9.633, 23.062], [5.517, 0.22, 16.177], [9.113, 9.544, 19.26], [0.145, 4.734, 19.363], [9.158, 7.826, 20.449], [5.564, 2.604, 21.966], [2.102, 7.964, 24.203], [0.318, 0.924, 17.869], [7.406, 6.305, 20.688], [0.363, 1.09, 21.729], [9.108, 7.057, 22.396], [9.099, 9.628, 23.077], [2.147, 7.883, 20.465], [2.001, 2.489, 17.582], [5.759, 8.647, 16.586], [0.311, 7.95, 16.915], [3.994, 3.517, 17.651], [2.187, 6.402, 15.607], [6.984, 9.989, 14.643], [8.197, 8.922, 14.302], [4.151, 0.14, 14.782], [5.999, 7.094, 18.844], [2.066, 7.535, 16.918], [6.192, 3.589, 14.113], [9.349, 6.982, 16.784], [9.244, 6.488, 18.613], [2.875, 8.857, 16.635], [2.756, 0.127, 13.756], [2.852, 4.963, 14.785], [4.524, 4.92, 14.739], [2.362, 9.144, 13.391], [9.72, 9.724, 14.35], [8.876, 4.211, 20.015], [1.403, 0.8, 14.793], [10.28, 2.649, 10.758], [5.651, 4.43, 19.251], [3.184, 0.965, 12.24], [2.231, 3.63, 15.537], [5.79, 7.079, 17.147]]}, "structure_after_r2SCAN": {"cell_angstrom": [10.5, 10.5, 30.0], "elements": "Si O Si O O O O Si Si Si O Si Si O O O O O Si O O O Si Si O O Si O O Si Si O Si O O O O O Si O O Si O O O O O Si Si O O O O Si Si O O O O O O Si Si O O O O Si O Si O O O Hf Hf O Hf Hf O Hf Hf O O O O O O O O O Hf Hf Hf O O O O O O O Hf Hf Hf Hf O O O O Hf O O O Hf O O Hf O O O O O Hf O O O O O Hf O O O O Hf O Hf Hf Hf Hf O O O O O Hf Dy O O O O O V O O V Dy V O O V V O O O O O O O O O V", "tags": "11111001000011011001110101010110000100111000010100101100000111001011101122211121121121111122211112121112121211111212221211212212111211111211122111111111111111111111111111", "positions_angstrom": [[6.406, 6.758, 9.683], [10.614, 0.896, 12.649], [2.186, 4.965, 11.575], [5.047, 2.735, 12.568], [7.174, 0.317, 9.761], [4.228, 0.771, 6.024], [3.615, 0.023, 8.379], [10.114, 6.128, 10.116], [8.544, 1.323, 6.14], [1.654, 8.799, 6.644], [7.317, 7.693, 6.121], [6.32, 3.353, 6.176], [7.663, 4.445, 11.006], [7.129, 3.228, 10.052], [10.498, 6.438, 8.565], [6.568, 5.656, 10.85], [8.981, 5.005, 10.231], [3.289, 8.769, 6.475], [4.272, 9.977, 6.994], [6.995, 8.058, 10.433], [8.192, 1.508, 11.898], [9.55, 7.516, 10.768], [1.027, 1.058, 5.855], [5.766, 2.986, 9.218], [3.034, 5.487, 8.041], [4.835, 1.922, 10.041], [7.544, 6.204, 6.764], [9.835, 1.268, 15.294], [8.376, 9.32, 8.004], [4.694, 1.51, 11.622], [7.26, 0.281, 11.377], [3.107, 3.1, 7.15], [0.102, 6.146, 6.986], [7.594, 2.522, 5.591], [7.888, 10.376, 5.724], [6.212, 9.364, 19.204], [9.104, 5.886, 6.457], [1.35, 9.315, 8.186], [1.333, 2.644, 10.217], [9.693, 0.26, 10.065], [0.834, 5.652, 11.052], [2.081, 4.222, 7.685], [1.308, 1.248, 7.461], [0.946, 4.78, 6.678], [2.177, 1.953, 5.077], [2.27, 3.357, 11.316], [8.712, 1.345, 7.784], [8.216, 8.016, 11.492], [7.343, 9.203, 6.724], [6.665, 4.953, 6.184], [8.205, 9.571, 11.96], [1.139, 9.95, 5.597], [5.792, 0.314, 11.951], [4.011, 5.638, 9.305], [8.544, 0.18, 8.908], [5.803, 9.532, 7.116], [6.145, 2.661, 7.654], [0.892, 7.412, 6.336], [7.179, 6.339, 8.343], [7.802, 4.123, 12.552], [1.317, 3.635, 8.959], [9.72, 1.29, 11.377], [2.012, 0.276, 8.572], [4.918, 3.121, 5.339], [3.36, 5.684, 10.766], [10.025, 1.533, 5.495], [1.8, 1.116, 9.929], [10.681, 0.449, 14.206], [4.954, 4.36, 9.157], [3.613, 2.255, 5.85], [4.878, 6.999, 9.231], [8.126, 7.41, 13.023], [2.712, 9.254, 22.792], [9.718, 7.582, 23.922], [0.979, 5.146, 22.313], [1.007, 5.954, 20.367], [9.665, 2.26, 21.488], [9.666, 1.616, 17.285], [9.728, 4.156, 22.819], [4.375, 4.834, 18.534], [6.246, 7.622, 20.33], [7.969, 6.337, 24.05], [7.866, 5.71, 16.59], [8.0, 0.663, 21.465], [6.217, 1.19, 23.496], [2.663, 3.9, 18.844], [8.037, 8.486, 20.707], [6.386, 1.803, 15.689], [2.885, 6.605, 18.365], [9.685, 1.22, 19.545], [4.46, -0.146, 23.329], [7.961, -0.146, 23.34], [6.216, 7.59, 23.915], [6.203, 1.429, 19.698], [4.446, 3.249, 21.226], [2.746, 1.296, 19.612], [0.95, 8.483, 20.604], [4.471, 8.776, 24.632], [11.018, 3.161, 17.476], [9.719, 1.186, 23.512], [0.963, -0.165, 19.502], [8.066, 4.82, 18.63], [4.432, -0.13, 19.538], [4.479, 5.149, 22.312], [8.178, 3.112, 17.497], [2.718, 1.19, 23.494], [10.334, 5.524, 15.538], [2.708, 6.683, 22.115], [6.317, 2.252, 17.802], [4.44, 0.686, 21.481], [7.795, 0.525, 17.607], [4.433, 8.531, 20.678], [2.739, 2.184, 21.604], [6.229, 4.163, 22.809], [2.368, 5.121, 13.164], [0.958, -0.148, 23.339], [6.209, 6.682, 22.109], [4.469, 6.335, 24.052], [5.032, 5.917, 16.879], [0.964, 8.772, 24.64], [4.798, 0.526, 17.548], [8.008, -0.203, 19.562], [7.958, 8.775, 24.64], [2.725, 9.29, 19.03], [2.728, 4.16, 22.81], [0.969, 6.331, 24.059], [7.895, 3.174, 21.439], [7.984, 5.146, 22.312], [1.042, 3.301, 21.017], [8.762, 7.858, 15.697], [4.51, 5.916, 20.317], [6.218, 9.255, 22.78], [5.883, -0.114, 15.933], [9.688, 9.17, 18.987], [0.731, 4.364, 19.087], [9.735, 7.454, 20.171], [6.175, 2.237, 21.698], [2.715, 7.586, 23.92], [0.904, 0.565, 17.617], [8.024, 5.921, 20.41], [0.962, 0.722, 21.457], [9.722, 6.679, 22.114], [9.712, 9.25, 22.794], [2.729, 7.541, 20.217], [2.589, 2.129, 17.365], [6.196, 8.331, 16.294], [0.75, 7.697, 16.705], [4.58, 3.182, 17.371], [2.624, 5.906, 15.747], [7.443, 9.855, 14.546], [8.555, 8.693, 14.207], [4.523, -0.137, 14.547], [6.781, 6.833, 18.528], [2.478, 7.296, 16.759], [6.452, 3.288, 13.967], [9.822, 6.642, 16.502], [9.864, 6.081, 18.309], [3.384, 8.515, 16.304], [3.098, -0.216, 13.562], [3.202, 4.645, 14.631], [4.86, 4.724, 14.492], [2.776, 8.798, 13.135], [10.122, 9.388, 14.091], [9.464, 3.833, 19.724], [1.756, 0.409, 14.581], [10.325, 2.644, 10.784], [6.252, 4.094, 18.977], [3.33, 0.754, 12.096], [2.732, 3.197, 15.264], [6.469, 6.775, 16.847]]}, "notes_on_the_results": {"known_limit": "Where our DFT code holds a lanthanide's 4f shell in the core, it uses pslibrary's PAW files with an added f projector. That projector was set by agreement with VASP, so a repeat in VASP isn't wholly independent. "}, "run_times": ["melt and quench of 2 cells with the learned potential PET-MAD, 64 runs (170 atoms): 2,067 to 5,485 s each on 4 vCPUs (AMD EPYC, Intel Xeon).", "r²SCAN relaxation in our DFT code, 127 runs (170 atoms): 118 to 1,572 s each on 16 vCPUs (AMD EPYC, Intel Xeon).", "HSE06 single point in our DFT code, 4 runs (170 atoms): 917 to 1,765 s each on 16 vCPUs (AMD EPYC, Intel Xeon)."]}